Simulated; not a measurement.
{"formula": "Ge4Te3S", "space_group": "P2/c", "property": "Seebeck coefficient against doping and temperature", "of": {"carriers": "holes"}, "method": {"name": "Boltzmann equation at a constant relaxation time, on r²SCAN's bands with spin–orbit coupling and without rVV10", "program": "The DFT code and BoltzTraP2 26.3.1", "known_error": "In our tests on 18 doped crystals with gaps under 1 eV in r²SCAN, it missed 76 measured coefficients by 24 μV/K in the median, and nine in ten by under 100."}, "notes": ["BoltzTraP2 interpolated the bands from 787 k-points that symmetry leaves distinct, and misses further points near the edges by about 12 meV.", "The undoped values hang on the gap, and the coefficient above all on the assumption that electrons and holes have the same relaxation time. At 300 K they hold only for a perfect crystal, since a real one's defects can outnumber so few carriers.", "Each mass is that of one parabolic band with as many holes and the same conductivity or Seebeck coefficient. Those are of the holes alone, and count the undoped crystal's own among them.", "The values without an axis are for grains of all orientations side by side. In so low a symmetry the axes are the conductivity's principal ones, which are found anew at each doping and temperature.", "While one sign of carrier conducts, the coefficient depends on how the relaxation time changes with energy, and not on its length. The second set of values has scattering in proportion to the density of states, which in doped crystals missed measurements by more, nearly always falling short, and sometimes had the wrong sign.", "Doping only moves the Fermi level in the static crystal's bands, which is crude at 10²¹ per cm³. Phonon drag and polarons are left out, and whether the crystal can be so doped or so heated isn't calculated."], "caution": "Some of these results are doubtful; see the notes after them.", "structure": {"cell": {"a": 7.114, "b": 8.612, "c": 7.163, "beta": 110.44}, "sites": [["Ge", "4g", 0.2469, 0.1478, 0.4915], ["Ge", "4g", 0.2774, 0.3375, 0.0244], ["Te", "2e", 0, 0.3674, 0.25], ["Te", "2e", 0, 0.8782, 0.25], ["Te", "2f", 0.5, 0.622, 0.25], ["S", "2f", 0.5, 0.1541, 0.25]], "relaxed_in": "r²SCAN+rVV10", "starting_structure": "a calculated one from the Alexandria database"}, "values": {"net_doping_per_cm3": [1e+18, 1e+19, 1e+20, 1e+21], "seebeck_coefficient_microvolt_per_K": {"300 K": [313, 160, 106, 39], "600 K": [315, 319, 190, 73], "900 K": [105, 244, 245, 99]}, "seebeck_coefficient_with_scattering_by_density_of_states_microvolt_per_K": {"300 K": [230, 63, -3, 18], "600 K": [295, 162, 33, 22], "900 K": [194, 194, 87, 25]}, "seebeck_coefficient_by_axis_microvolt_per_K": {"best conducting": {"300 K": [307, 150, 104, 41], "600 K": [311, 306, 185, 75], "900 K": [49, 219, 242, 103]}, "second": {"300 K": [314, 166, 106, 36], "600 K": [303, 325, 189, 67], "900 K": [191, 271, 241, 90]}, "third": {"300 K": [350, 198, 117, 43], "600 K": [376, 358, 208, 78], "900 K": [125, 270, 262, 105]}}, "conductivity_over_relaxation_time_1e18_per_ohm_m_s": {"300 K": [0.28, 2.4, 18, 110], "600 K": [0.32, 1.9, 16, 100], "900 K": [1.9, 2.5, 13, 94]}, "conductivity_over_relaxation_time_by_axis_1e18_per_ohm_m_s": {"best conducting": {"300 K": [0.49, 4.2, 28, 170], "600 K": [0.5, 3.0, 24, 160], "900 K": [3.1, 3.8, 20, 140]}, "second": {"300 K": [0.27, 2.4, 18, 110], "600 K": [0.35, 2.0, 16, 100], "900 K": [1.8, 2.6, 14, 93]}, "third": {"300 K": [0.066, 0.69, 7.2, 53], "600 K": [0.1, 0.67, 6.4, 49], "900 K": [0.74, 0.98, 5.7, 44]}}, "undoped_seebeck_coefficient_microvolt_per_K": {"300 K": 173, "600 K": 108, "900 K": 83}, "undoped_seebeck_coefficient_with_scattering_by_density_of_states_microvolt_per_K": {"300 K": 535, "600 K": 290, "900 K": 191}, "undoped_seebeck_coefficient_by_axis_microvolt_per_K": {"best conducting": {"300 K": 20, "600 K": 24, "900 K": 23}, "second": {"300 K": 346, "600 K": 218, "900 K": 176}, "third": {"300 K": 331, "600 K": 176, "900 K": 101}}, "undoped_conductivity_over_relaxation_time_1e18_per_ohm_m_s": {"300 K": 0.0015, "600 K": 0.23, "900 K": 1.9}, "undoped_conductivity_over_relaxation_time_by_axis_1e18_per_ohm_m_s": {"best conducting": {"300 K": 0.0023, "600 K": 0.38, "900 K": 3.1}, "second": {"300 K": 0.0018, "600 K": 0.24, "900 K": 1.8}, "third": {"300 K": 0.00031, "600 K": 0.072, "900 K": 0.72}}, "undoped_carriers_of_each_sign_per_cm3": {"300 K": 3400000000000000.0, "600 K": 7.5e+17, "900 K": 8e+18}, "fermi_level_below_the_valence_band_top_eV": {"300 K": [-0.02, 0.06, 0.18, 0.36], "600 K": [-0.12, -0.01, 0.14, 0.35], "900 K": [-0.13, -0.09, 0.07, 0.33]}, "conductivity_mass_in_electron_masses": {"300 K": [0.1, 0.12, 0.16, 0.25], "600 K": [0.14, 0.15, 0.18, 0.27], "900 K": [0.19, 0.2, 0.21, 0.3]}, "seebeck_mass_in_electron_masses": {"300 K": [0.24, 0.31, 0.83, 1.3], "600 K": [0.55, 0.61, 0.95, 1.3], "900 K": [0.89, 0.9, 1.0, 1.2]}, "highest_power_factor_over_relaxation_time_1e10_W_per_m_K2_s": {"300 K": 29, "600 K": 76, "900 K": 110}, "doping_at_that_power_factor_per_cm3": {"300 K": 3e+20, "600 K": 4e+20, "900 K": 4e+20}, "seebeck_coefficient_at_that_power_factor_microvolt_per_K": {"300 K": 76, "600 K": 126, "900 K": 153}, "with_a_coefficient_of_at_least_100_microvolt_per_K": {"highest_power_factor_over_relaxation_time_1e10_W_per_m_K2_s": {"300 K": 23}, "doping_at_that_power_factor_per_cm3": {"300 K": 1e+20}, "seebeck_coefficient_at_that_power_factor_microvolt_per_K": {"300 K": 101}}, "gap_of_these_bands_eV": 0.38}, "ground_state": {"method": "r²SCAN+rVV10", "program": "dft", "energy_above_hull_meV_per_atom": 79, "magnetic_order": "none"}, "notes_on_the_results": {"notes": ["The undoped crystal's own electrons and holes change the coefficient by 10 μV/K or more up to 10¹⁸ per cm³ at 600 K and up to 10¹⁹ at 900 K, and the second set's often at heavier doping and lower temperature too. Those values hang on the gap, and on giving electrons and holes the same relaxation time. r²SCAN usually makes a gap too narrow. HSE06 gives these bands a gap of 0.65 eV.", "The bands have a gap of 0.38 eV, against a gap of 0.40 eV without spin–orbit coupling.", "Within 0.3 eV of their top, the valence bands have maxima at a point near k = (0.43, 0, −0.4) (2 valleys), at Γ (one valley, 0.09 eV lower), at a point near k = (0.17, 0, 0.05) (2 valleys, 0.13 eV lower), at a point near k = (0.23, 0.5, −0.5) (2 valleys, 0.15 eV lower) and further off at other points. Here k is in the reciprocal axes of the conventional cell. Valleys with a barrier of under 15 meV between them count as one.", "The highest power factor is sought among the dopings of 10¹⁷ to 10²¹ per cm³ that give the coefficient the carriers' own sign, and leave the Fermi level within 0.5 eV of the gap. At 300 K its coefficient is under 100 μV/K in size, so the carriers' own conduction of heat would leave a poor thermoelectric.", "The remaining notes are on the crystal's structure and ground state.", "In r²SCAN+rVV10, a gap as narrow as this crystal's is often half the real one, or less."]}, "run_times": {"this_property": ["r²SCAN single point (16 atoms, 24 k-points): 7 s on 4 vCPUs (AMD EPYC).", "r²SCAN single point (16 atoms, 120 k-points): 11 s on 16 vCPUs (AMD EPYC).", "r²SCAN single point with band energies, 5 runs (16 atoms, 60 k-points): from 12 s (bands at 30 k-points) to 26 s (bands at 120 k-points) on 16 vCPUs (AMD EPYC), summing to 95 s.", "r²SCAN+SOC single point with band energies, 7 runs (16 atoms, 48 k-points): from 47 s (bands at 40 k-points) to 5.8 min (bands at 136 k-points) on 16 vCPUs, summing to 19 min.", "BoltzTraP2, band interpolation and Boltzmann transport (16 atoms, 14 bands, 787 irreducible k-points): 30 s on 4 vCPUs (AMD EPYC).", "BoltzTraP2, band interpolation and search for valleys (16 atoms, 14 bands, 787 irreducible k-points): 23 s on 4 vCPUs (AMD EPYC).", "Together these used 5.7 vCPU-hours."]}}